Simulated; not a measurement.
{"formula": "RbSnIO6", "space_group": "P6_322", "property": "shifts of the vibrations at Γ with pressure", "method": {"name": "harmonic modes at Γ, from force constants by perturbation theory in r²SCAN, in cells with 2% less and more volume, with the shape and atoms relaxed", "program": "The DFT code, with our own scripts for the modes and their slopes", "known_error": "In our tests on 14 insulators without moments, half of 62 measured slopes, all under 10 cm⁻¹ per GPa, were met within 0.4, and nine in ten within 1.1."}, "notes": ["A Grüneisen parameter is −d ln ν/d ln V, and a slope is that times the frequency over the bulk modulus, both at zero pressure and 0 K.", "Under 50 cm⁻¹ neither a Grüneisen parameter nor a slope counts as a value, since a small error in the forces can change them much.", "In our tests, two codes' Grüneisen parameters differed by up to 0.15 for lines above 170 cm⁻¹, and mostly by up to 0.4 for those from 90 to 150, and none under 90 was compared. For a line near 90 cm⁻¹ that pressure softens fast, they were −5.9 and −4.4.", "Polar modes are taken at their transverse frequencies.", "The values leave out spin–orbit coupling.", "The remaining notes are on the crystal's structure and ground state.", "The gap in r²SCAN is typically 20 to 30% too narrow, by our tests."], "structure": {"cell": {"a": 5.306, "c": 12.652}, "sites": [["Rb", "2a", 0, 0, 0], ["Sn", "2c", "1/3", "2/3", 0.25], ["I", "2d", "1/3", "2/3", 0.75], ["O", "12i", 0.0254, 0.3944, 0.8364]], "relaxed_in": "r²SCAN", "starting_structure": "a calculated one from the Materials Project"}, "values": {"highest_mode_slope_cm-1_per_GPa": 6.7, "highest_mode_gruneisen_parameter": 0.39, "least_gruneisen_parameter_of_modes_from_50_cm-1": -0.4, "modes": [{"frequency_cm-1": 33, "symmetry": "E2", "allowed_in": "Raman", "gruneisen_parameter": null, "slope_cm-1_per_GPa": null, "kinetic_energy_and_motion": "I 37%, Sn 35%, O 28%"}, {"frequency_cm-1": 58, "symmetry": "B1", "allowed_in": "neither Raman nor infrared", "gruneisen_parameter": 2.5, "slope_cm-1_per_GPa": 3.6, "kinetic_energy_and_motion": "Sn 37%, I 35%, O 28%"}, {"frequency_cm-1": 66, "symmetry": "E2", "allowed_in": "Raman", "gruneisen_parameter": 4.4, "slope_cm-1_per_GPa": 7.2, "kinetic_energy_and_motion": "Rb 100%"}, {"frequency_cm-1": 74, "symmetry": "E1", "allowed_in": "Raman and infrared", "gruneisen_parameter": 4.4, "slope_cm-1_per_GPa": 8.1, "kinetic_energy_and_motion": "Rb 80%"}, {"frequency_cm-1": 105, "symmetry": "A2", "allowed_in": "infrared", "gruneisen_parameter": 3.5, "slope_cm-1_per_GPa": 9.1, "kinetic_energy_and_motion": "Rb 75%"}, {"frequency_cm-1": 120, "symmetry": "B2", "allowed_in": "neither Raman nor infrared", "gruneisen_parameter": 2.7, "slope_cm-1_per_GPa": 8.1, "kinetic_energy_and_motion": "Rb 100%"}, {"frequency_cm-1": 135, "symmetry": "B1", "allowed_in": "neither Raman nor infrared", "gruneisen_parameter": -0.4, "slope_cm-1_per_GPa": -1.2, "kinetic_energy_and_motion": "Sn 52%, I 34%"}, {"frequency_cm-1": 135, "symmetry": "A2", "allowed_in": "infrared", "gruneisen_parameter": -0.1, "slope_cm-1_per_GPa": -0.4, "kinetic_energy_and_motion": "Sn 60%, I 27%"}, {"frequency_cm-1": 195, "symmetry": "E1", "allowed_in": "Raman and infrared", "gruneisen_parameter": -0.14, "slope_cm-1_per_GPa": -0.7, "kinetic_energy_and_motion": "O 96%"}, {"frequency_cm-1": 196, "symmetry": "E2", "allowed_in": "Raman", "gruneisen_parameter": -0.11, "slope_cm-1_per_GPa": -0.6, "kinetic_energy_and_motion": "O 96%"}, {"frequency_cm-1": 248, "symmetry": "A2", "allowed_in": "infrared", "gruneisen_parameter": 0.51, "slope_cm-1_per_GPa": 3.1, "kinetic_energy_and_motion": "O 85%"}, {"frequency_cm-1": 248, "symmetry": "B1", "allowed_in": "neither Raman nor infrared", "gruneisen_parameter": 0.41, "slope_cm-1_per_GPa": 2.5, "kinetic_energy_and_motion": "O 88%"}, {"frequency_cm-1": 278, "symmetry": "B2", "allowed_in": "neither Raman nor infrared", "gruneisen_parameter": 0.13, "slope_cm-1_per_GPa": 0.9, "kinetic_energy_and_motion": "O 100%"}, {"frequency_cm-1": 280, "symmetry": "A1", "allowed_in": "Raman", "gruneisen_parameter": 0.17, "slope_cm-1_per_GPa": 1.2, "kinetic_energy_and_motion": "O 100%"}, {"frequency_cm-1": 281, "symmetry": "E1", "allowed_in": "Raman and infrared", "gruneisen_parameter": 0.29, "slope_cm-1_per_GPa": 2.0, "kinetic_energy_and_motion": "Sn 50%, O 41%"}, {"frequency_cm-1": 281, "symmetry": "E2", "allowed_in": "Raman", "gruneisen_parameter": 0.29, "slope_cm-1_per_GPa": 2.0, "kinetic_energy_and_motion": "Sn 49%, O 42%"}, {"frequency_cm-1": 344, "symmetry": "E2", "allowed_in": "Raman", "gruneisen_parameter": 0.18, "slope_cm-1_per_GPa": 1.5, "kinetic_energy_and_motion": "O 59%, I 32%"}, {"frequency_cm-1": 344, "symmetry": "E1", "allowed_in": "Raman and infrared", "gruneisen_parameter": 0.18, "slope_cm-1_per_GPa": 1.5, "kinetic_energy_and_motion": "O 59%, I 32%"}, {"frequency_cm-1": 461, "symmetry": "E1", "allowed_in": "Raman and infrared", "gruneisen_parameter": 0.47, "slope_cm-1_per_GPa": 5.4, "kinetic_energy_and_motion": "O 95%"}, {"frequency_cm-1": 462, "symmetry": "E2", "allowed_in": "Raman", "gruneisen_parameter": 0.48, "slope_cm-1_per_GPa": 5.5, "kinetic_energy_and_motion": "O 95%"}, {"frequency_cm-1": 539, "symmetry": "E2", "allowed_in": "Raman", "gruneisen_parameter": 0.44, "slope_cm-1_per_GPa": 6.0, "kinetic_energy_and_motion": "O 86%"}, {"frequency_cm-1": 540, "symmetry": "E1", "allowed_in": "Raman and infrared", "gruneisen_parameter": 0.45, "slope_cm-1_per_GPa": 6.0, "kinetic_energy_and_motion": "O 86%"}, {"frequency_cm-1": 573, "symmetry": "A2", "allowed_in": "infrared", "gruneisen_parameter": 0.35, "slope_cm-1_per_GPa": 5.0, "kinetic_energy_and_motion": "O 89%"}, {"frequency_cm-1": 583, "symmetry": "B1", "allowed_in": "neither Raman nor infrared", "gruneisen_parameter": 0.4, "slope_cm-1_per_GPa": 5.8, "kinetic_energy_and_motion": "O 93%"}, {"frequency_cm-1": 595, "symmetry": "E2", "allowed_in": "Raman", "gruneisen_parameter": 0.46, "slope_cm-1_per_GPa": 6.9, "kinetic_energy_and_motion": "O 100%; stretches I–O"}, {"frequency_cm-1": 596, "symmetry": "E1", "allowed_in": "Raman and infrared", "gruneisen_parameter": 0.47, "slope_cm-1_per_GPa": 7.0, "kinetic_energy_and_motion": "O 99%; stretches I–O"}, {"frequency_cm-1": 627, "symmetry": "A1", "allowed_in": "Raman", "gruneisen_parameter": 0.33, "slope_cm-1_per_GPa": 5.1, "kinetic_energy_and_motion": "O 100%"}, {"frequency_cm-1": 627, "symmetry": "B2", "allowed_in": "neither Raman nor infrared", "gruneisen_parameter": 0.34, "slope_cm-1_per_GPa": 5.2, "kinetic_energy_and_motion": "O 100%"}, {"frequency_cm-1": 657, "symmetry": "A2", "allowed_in": "infrared", "gruneisen_parameter": 0.35, "slope_cm-1_per_GPa": 5.7, "kinetic_energy_and_motion": "O 80%, I 19%; stretches I–O"}, {"frequency_cm-1": 666, "symmetry": "E1", "allowed_in": "Raman and infrared", "gruneisen_parameter": 0.38, "slope_cm-1_per_GPa": 6.4, "kinetic_energy_and_motion": "O 95%; stretches I–O"}, {"frequency_cm-1": 667, "symmetry": "E2", "allowed_in": "Raman", "gruneisen_parameter": 0.39, "slope_cm-1_per_GPa": 6.5, "kinetic_energy_and_motion": "O 94%; stretches I–O"}, {"frequency_cm-1": 685, "symmetry": "A1", "allowed_in": "Raman", "gruneisen_parameter": 0.36, "slope_cm-1_per_GPa": 6.1, "kinetic_energy_and_motion": "O 100%; stretches I–O"}, {"frequency_cm-1": 685, "symmetry": "B2", "allowed_in": "neither Raman nor infrared", "gruneisen_parameter": 0.36, "slope_cm-1_per_GPa": 6.1, "kinetic_energy_and_motion": "O 100%; stretches I–O"}, {"frequency_cm-1": 702, "symmetry": "B1", "allowed_in": "neither Raman nor infrared", "gruneisen_parameter": 0.39, "slope_cm-1_per_GPa": 6.7, "kinetic_energy_and_motion": "O 77%, I 20%; stretches I–O"}], "bulk_modulus_GPa": 40, "percent_change_of_axes_for_1_percent_of_volume": {"a": 0.11, "c": 0.78}}, "ground_state": {"method": "r²SCAN", "program": "dft", "energy_above_hull_meV_per_atom": 38, "magnetic_order": "none"}, "notes_on_the_results": {"notes": ["A separate calculation of its harmonic spectrum, by frozen waves, found no imaginary mode at its own wavevectors."]}, "run_times": {"this_property": ["r²SCAN relaxation in a fixed cell, 5 runs (18 atoms, 147 k-points): from 10 s (1 step) to 21 s (4 steps) on 16 vCPUs (AMD EPYC), summing to 79 s.", "r²SCAN DFPT Γ-point phonons with their ground state, 3 runs (18 atoms, 50 k-points): 43 to 61 s each on 16 vCPUs (Intel Xeon), summing to 2.5 min.", "Together these used 61 vCPU-minutes."]}}